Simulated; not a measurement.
{"fragment": "AlH(CH3)2F", "formula": "AlC2H7F", "face": "Al₃Ta(110)", "about": "Part of a network of reactions for the thermal atomic layer deposition of Al3Ta on itself. The slab was cut from the crystal at rev-vdW-DF2's lattice (a = 3.846, c = 8.550 Å), and is 8.1 Å thick, with its lowest 57% of atoms held and Al outermost. In rev-vdW-DF2 it had the lowest surface energy of 23 endings of 9 low-index faces that aren't polar, each in its smallest cell, at chemical potentials midway between those of the film's equilibria with its two neighbouring solids. In rev-vdW-DF2's tests of this slab with Cl, CO and an adatom, a finer k-mesh than the energies' moved an energy of adsorption by up to 0.01 eV (0.7%), a wider cell (where the site was the same) by 0.01 eV (0.6%), and more held layers by 0.04 eV (2.3%), where the percentages are of those energies' mean size.", "method": "Plane-wave PAW DFT. rev-vdW-DF2 made the structures and vibrations, from starts that learned potentials proposed, and r²SCAN+rVV10, optB88-vdW and RPBE are single points on those structures. optB88-vdW is close kin to rev-vdW-DF2, so their agreement shows little, and RPBE has no dispersion, so it binds large fragments too weakly. A star marks what is adsorbed. Each fragment is alone in its cell on a clean face, where a film that grows is crowded and rough. Energies are electronic, with no zero-point energy unless they say so. The slab is Al66Ta18, with its lowest 48 atoms held, in a cell of 1.40 nm² by 27.5 Å, with a dipole correction. Its k-mesh is 2×2 shifted for structures and 3×3 for energies, which are extrapolated from a Gaussian smearing of 0.2 eV. Each energy had a search for lower electronic states. rev-vdW-DF2's also tested for a magnet, and the other methods have spin only where it found one. Free molecules and solids were relaxed in rev-vdW-DF2 too, in cells and meshes of their own, and each method has one cutoff for them and the slab. Atoms count as bonded within 1.22 times the sum of their covalent radii plus 0.1 Å, and hollows of different stacking aren't told apart. Wavenumbers are with the slab held still, so by the reduced mass the stretch of a bond to one of its atoms is too low, by up to about half where that atom is much the lighter.", "search": "The learned potential PET-MAD relaxed 112 starts, which were made by docking it at random sites. It then tried 64 changes to the lowest. Another learned potential relaxed 144 more starts. DFT relaxed 5 of the proposed structures.", "known_errors": ["Against 9 binding energies of H, O and small molecules on Ru, Rh and Ir, derived from measurements, the mean absolute error was 0.33 eV (29% of the mean size) in rev-vdW-DF2, 0.49 (43%) in r²SCAN+rVV10, 0.33 (29%) in optB88-vdW and 0.29 (25%) in RPBE. In rev-vdW-DF2, all of them were too strong. RPBE's error is mostly that of NH₃ and two alkanes, which it binds too weakly or not at all. In rev-vdW-DF2, 7 differences between them of over 0.2 eV (0.61 on average) were 25% off, and 100% had the right sign. So rev-vdW-DF2 missed our pass mark (0.2 eV and 25%, with differences under 50% off and 85% right in sign). Trends between faces are barely tested. No measured case had a halogen, a precursor or a large ligand, or was on Mo or a compound.", "In all 26 whole reactions that were checked against tabulated enthalpies (of metal halides, carbonyls and RuO₄), all four methods put the way from the gaseous precursor to the film too far uphill, by a mean 1.6 to 1.9 eV a molecule (47% to 57% of the mean size). Their spread doesn't show this error, and how it's shared among the steps is unknown.", "A random 75 early fragments were searched again, about three times as hard and from another seed. In rev-vdW-DF2 that found a state over 0.1 eV lower (3% of a mean formation energy) in 6 of them, by at most 0.8 eV. The larger ones among them had had about 50 to 65 starts on PET-MAD, where later ones have 112."], "first_starts_that_became_something_else_on_PET-MAD": {"AlH(CH3)F* + CH3*": 6, "Al(CH3)2F* + H*": 4, "AlH(CH3)2* + F*": 1}, "formation_energy_eV": {"reaction": "Al(solid) + 2 CH4(g) + HF(g) → AlH(CH3)2F* + H2(g)", "rev-vdW-DF2": -1.82, "r²SCAN+rVV10": -1.88, "optB88-vdW": -2.2, "RPBE": -1.05, "range": "1.15 eV, 66% of their mean size (0.38 eV without RPBE)", "signs": "agree"}, "in_rev-vdW-DF2": {"bonded": "F to 1 Al; H to 1 Al", "bonds_to_the_slab_Å": {"F10–Al(s)": [1.86], "H11–Al(s)": [1.73]}, "own_bonds_Å": {"Al1–C2": 1.96, "Al1–C6": 1.96, "Al1–F10": 1.83, "Al1–H11": 1.73}, "bader_charge_e": -0.94, "bader_charges_e": {"Al1": 2.33, "C2": -0.71, "C6": -0.71, "F10": -0.96}, "work_function_eV": {"clean": 4.01, "with_it": 4.23}, "largest_move_of_a_slab_atom_Å": 0.13, "poses_and_their_eV_above_it_on_the_structures_mesh": [["F to 1 Al; H to 1 Al", 0.0], ["Al to 4 Al and 1 Ta; C to 1 Al; F to 1 Al; H to 1 Al", 0.24]], "structure_Å": "Al1 0.00 0.00 3.06; C2 -0.10 -1.57 4.22; H3 -0.06 -2.50 3.63; H4 0.73 -1.60 4.94; H5 -1.03 -1.59 4.81; C6 -0.05 1.89 3.56; H7 0.07 2.53 2.67; H8 0.76 2.16 4.26; H9 -1.00 2.18 4.03; F10 1.46 -0.21 1.98; H11 -1.21 -0.21 1.85; Al(s) 1.55 -0.24 0.12; Al(s) -1.22 -0.24 0.12"}, "run_times": ["a search for a fragment's poses with the learned potential PET-MAD (95 atoms): 536 s on 16 vCPUs (AMD EPYC).", "relaxations with a learned potential, and not DFT (95 atoms): 25 s on one shared H100.", "rev-vdW-DF2 relaxation of a slab, 6 runs (84 to 95 atoms): 35 to 580 s each on 16 vCPUs (AMD EPYC, Intel Xeon).", "rev-vdW-DF2 single point on a slab, with a search for lower electronic states, 3 runs (84 to 95 atoms): 17 to 709 s each on 16 vCPUs (AMD EPYC, Intel Xeon).", "r²SCAN+rVV10 single point on a slab, with a search for lower electronic states, 2 runs (84 to 95 atoms): 101 to 430 s each on 16 vCPUs (AMD EPYC, Intel Xeon).", "optB88-vdW single point on a slab, with a search for lower electronic states, 2 runs (84 to 95 atoms): 38 to 57 s each on 16 vCPUs (AMD EPYC).", "RPBE single point on a slab, with a search for lower electronic states, 2 runs (84 to 95 atoms): 43 to 103 s each on 16 vCPUs (AMD EPYC, Intel Xeon).", "rev-vdW-DF2 force constants of an adsorbate by finite differences in the DFT code, 2 runs (95 atoms): 535 to 921 s each on 16 vCPUs (AMD EPYC, Intel Xeon)."]}